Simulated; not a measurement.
{"formula": "Cs2LiAl3F12", "space_group": "R-3m", "property": "point defect", "of": {"defect": "Si on Al's site"}, "method": {"name": "r²SCAN supercell at one k-point, searched from several starting structures in PBEsol, relaxed in VASP, given its energies by single points in our DFT code, corrected for its size, and set against HSE06's band edges", "program": "VASP 6.6.1 for the supercells' structures, with our DFT code for their energies, our DFT code for the band edges and the permittivity, and pydefect 0.10.1 for the correction", "known_error": "Twenty donors' levels were 0.15 eV from measured ones on average, but the seven deeper than 0.1 eV were 0.4 off and the worst 1.4; formation energies were 0.5 eV off for Schottky and Frenkel pairs, nearly all in halides, and a like calculation of neutral oxygen vacancies was 0.8 eV off. All those tests but the oxygen vacancies' had VASP's energies for the supercells, and not our DFT code's. The cells weren't relaxed again in our DFT code, which would usually change the energies only slightly."}, "notes": ["Charges from +1 to −1 were calculated, in a supercell of 72 atoms whose images lie 9.9 Å apart. There, at one mean-value k-point, away from Γ, VASP relaxed twelve defect structures with PBEsol, and then, with r²SCAN, the best at each charge that the defect held. A relaxation stops, often at its first step in the second functional, once it is predicted to gain under 4 meV more in the first or 8 meV in the second, and that gain is counted. One that runs out of steps may have up to 50 meV left. The size correction (after Kumagai and Oba) uses a static permittivity of 5.5 to 8.2 by axis.", "The remaining notes are on the crystal's structure and ground state.", "The gap of a halide in r²SCAN is typically 25 to 35% too narrow, by our tests."], "caution": "Some of these results are doubtful; see the notes after them.", "structure": {"cell": {"a": 6.974, "c": 17.488}, "sites": [["Cs", "6c", 0, 0, 0.373], ["Li", "3a", 0, 0, 0], ["Al", "9d", 0.5, 0, 0.5], ["F", "18h", 0.1255, 0.8745, 0.1821], ["F", "18h", 0.1385, 0.8615, 0.9317]], "relaxed_in": "r²SCAN", "starting_structure": "a measured one from the Crystallography Open Database"}, "values": {"host_band_gap_eV": 9.62, "stable_charges": [1, -1], "transition_levels": [{"charges": "+1/-1", "above_valence_band_eV": 7.62, "below_conduction_band_eV": 1.99}], "formation_energy_with_fermi_level_at_valence_band_top_eV": {"+1": -5.16, "-1": 10.08}, "formation_energy_with_fermi_level_in_mid_gap_eV": -0.35, "growth_for_these_energies": {"favours_the_defect": "most", "chemical_potentials_from_elements_at_0_K_eV": {"Si": 0.0, "Al": -2.31}, "in_equilibrium_with": ["elemental Si", "solid AlF₃ from the Materials Project", "solid Cs₂SiF₆ from the Materials Project", "solid Li₂SiF₆ from the Materials Project"]}}, "ground_state": {"method": "r²SCAN", "program": "our DFT code", "energy_above_hull_meV_per_atom": 0, "magnetic_order": "none"}, "notes_on_the_results": {"notes": ["Aligned by the mean electrostatic potential, HSE06's valence-band top lies 1.13 eV below r²SCAN's, and its conduction-band bottom 0.17 eV above r²SCAN's, whose gap is 8.31 eV with the supercell's settings. Unless it is said below, a deep level stays put while those edges move, so its depth changes by that edge's shift.", "The formation energies and levels are from single points in our DFT code with r²SCAN, at the same k-point, on the structures that VASP relaxed: the perfect cell's and the defect's at charges of +1, 0 and −1. The elements' energies are our DFT code's too, as the chemical potentials are. The structures, the spins and the orbitals that decide which states count are VASP's. So are r²SCAN's own gap and band edges above.", "The level (+1/−1) takes more than one electron at once (negative U), and there the charge 0 lies 1.07 eV higher.", "At a charge of +1, it has 6 F at 1.64 to 1.73 Å, where Al had 6 F at 1.75 to 1.84 Å. At a charge of −1, it has 3 F at 1.64 to 1.67 Å, where Al had 6 F at 1.75 to 1.84 Å (of which 3 F are now 2.24 to 3.33 Å away), and lies 1.3 Å off the site, and one F atom has moved 1.6 Å off its site.", "With the Fermi level at the valence-band top, the formation energy is 3.53 eV at a charge of 0. By these runs that charge is never stable.", "F₂ is taken as no richer than at 1000 K and 1 bar, and all else is at 0 K. With the Fermi level less than 5.16 eV above the valence-band top its energy is below zero, so it would form until it had pushed the Fermi level back.", "Only the nearest neighbours are listed, so longer bonds may be left out. HSE06 often makes so wide a gap too narrow, by a few tenths of an eV or, in the widest, by over 2 eV, so levels may lie further from one edge or both than is given, and one just inside the true gap may be missed. The edges' error also passes into the formation energies of charged states, and of those with a shallow or localised carrier."]}, "run_times": {"this_property": ["Our DFT code, r²SCAN single point (18 atoms, 50 k-points): 7 s on 4 vCPUs (AMD EPYC).", "Our DFT code, HSE06 single point with band energies (18 atoms, 3×3×3 k-mesh, bands at 1 k-point): 25 s on 16 vCPUs (AMD EPYC).", "Our DFT code, r²SCAN single point with band energies (18 atoms, 108 k-points, bands at 4 k-points): 10 s on 4 vCPUs (AMD EPYC).", "Our DFT code, r²SCAN DFPT Γ-point phonons, permittivity and Born charges with their ground state (18 atoms, 50 k-points, further k-points of its own for the field's response): 27 s on 16 vCPUs (AMD EPYC).", "pydefect, finite-size charge corrections, 11 runs: 2 to 4 s each on 4 vCPUs (Intel Xeon), summing to 29 s.", "Our DFT code, r²SCAN single point, 4 runs (72 atoms, 1 k-point): from 28 s (charged cell) to 57 s (spin-polarised) on 4 vCPUs (Intel Xeon), summing to 2.6 min.", "Its runs, timed or not, include those on the perfect crystal, and any on an element, but not those behind its hull of competing phases."]}}